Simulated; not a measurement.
{"formula": "Cu4O3", "space_group": "I4_1/amd", "property": "surface energy and band edges", "of": {"face": "(1 0 0)", "termination": "half a plane of Cu, with Cu2O3 at 1.44 Å beneath it as cut"}, "method": {"name": "r²SCAN on a slab", "program": "dft", "known_error": "Magnets with a gap are untested, and on ten faces of other crystals ionisation energies were on average 0.8 eV too low in r²SCAN and 0.4 eV off in HSE06, and up to 1.7 and 1.1 too low."}, "notes": ["The slab was started in the crystal's magnetic order, and no other was tried at the face.", "The band edges are the crystal's own, and leave out the face's states in the gap.", "The moments are sizes, for each element's outermost atoms, however deep those lie. Each is within a sphere whose radius is about 0.4 of its atom's shortest bond, so a change in that bond at the face changes the value by that alone.", "The cut leaves half of one plane on each side, and a face that ends in a whole plane can have very different values.", "The cut breaks 10.5 Cu–Cu (2.89 to 2.91 Å) and 10.5 Cu–O (1.83 to 1.98 Å) bonds per nm², for the two new faces together.", "The slab's atoms weren't shaken in DFT, so any distortion that orders the orbitals at the face may have been missed. In our tests with a U on six faces whose ions have a choice of orbitals, shaking lowered two surface energies, by 12 and 23%.", "The slab is bare and stoichiometric. A learned potential (PET-OMat) chose its cut and starting positions, from which r²SCAN relaxed it, with its middle held. A reconstruction may have been missed.", "The remaining notes are on the crystal's structure and ground state.", "r²SCAN binds monovalent Cu in oxides too weakly against divalent Cu and the metal, by about 0.1 eV for each Cu atom in our test against measurement. So it makes Cu₂O unstable against CuO and Cu, though the real one is stable.", "r²SCAN can choose the wrong magnetic order, or give one to a crystal that really has none."], "caution": "Some of these results are doubtful; see the notes after them.", "values": {"surface_energy_J_per_m2": 0.99, "ionisation_energy_eV": 5.41, "electron_affinity_eV": 4.81, "gap_at_face_eV": 0.18, "empty_surface_states_below_conduction_bottom_eV": 0.43, "tensile_surface_stress_averaged_over_directions_N_per_m": 1.6, "outer_atoms_move_out_from_slab_middle_A": {"Cu": {"least": -0.9, "greatest": -0.6}}, "moment_within_spheres_of_topmost_atoms_μB": {"Cu": 0.06}, "their_moment_within_spheres_in_the_crystal_μB": {"Cu": {"least": 0.02, "greatest": 0.57}}}, "structure": {"origin_choice": 2, "cell": {"a": 5.799, "c": 9.845}, "sites": [["Cu", "8c", 0, 0, 0], ["Cu", "8d", 0, 0, 0.5], ["O", "4a", 0, 0.75, 0.125], ["O", "8e", 0, 0.25, 0.1366]], "relaxed_in": "r²SCAN", "starting_structure": "a measured one from the Crystallography Open Database", "slab": {"atoms": 168, "thickness_A": 17.4, "surface_cell": {"a": 9.85, "b": 11.6, "gamma": 90.0}}}, "ground_state": {"method": "r²SCAN", "program": "dft", "energy_above_hull_meV_per_atom": 13, "magnetic_order": "antiferromagnetic"}, "notes_on_the_results": {"notes": ["Relaxing moves O atoms by up to 1.8 Å, so the values are of a face that has rearranged, and may no longer end as it was cut.", "HSE06 wasn't run on this slab, and so gives no band edges, but it gives the crystal a gap of 2.50 eV.", "The remaining notes are on the crystal's structure and ground state.", "In its magnetic order, a distortion strains the crystal by up to 0.4% and shifts atoms by up to 0.02 Å, which is averaged out in the structure that is given.", "Without a U, the gap in r²SCAN of a compound with moments on an open d shell can be several times too narrow."]}, "run_times": {"this_property": ["The learned potential PET-OMat, first guess at the structure, which DFT may not use (28 atoms): 13 s on 4 vCPUs (Intel Xeon).", "The learned potential PET-OMat, screening and relaxations of candidate slabs, 4 runs: from 73 s (at most 96 atoms, 1 face) to 5.7 min (at most 96 atoms, 5 faces) on 16 vCPUs, summing to 13 min.", "r²SCAN single point, 8 runs (spin-polarised): from 7.1 min (28 atoms, 702 k-points) to 4.8 h (140 atoms, 54 k-points, cell with vacuum) on 32 vCPUs, summing to 14 h.", "r²SCAN single point, 11 runs (spin-polarised): from 52 s (28 atoms, 108 k-points) to 31 min (84 atoms, 20 k-points, cell with vacuum) on 16 vCPUs, summing to 1.9 h.", "r²SCAN relaxation in a fixed cell, 7 runs (spin-polarised, cell with vacuum): from 12 min (56 atoms, 12 k-points, 7 steps) to 4.6 h (112 atoms, 6 k-points, 13 steps) on 16 vCPUs, summing to 10 h.", "r²SCAN relaxation in a fixed cell, 2 runs (spin-polarised, cell with vacuum): 3.8 h (168 atoms, 6 k-points, 8 steps) and 5.3 h (140 atoms, 24 k-points, 4 steps) on 32 vCPUs (AMD EPYC).", "HSE06 single point with band energies (28 atoms, 32 k-points, bands at 1 k-point, spin-polarised): 6.2 min on 32 vCPUs (AMD EPYC).", "r²SCAN single point with band energies (28 atoms, 32 k-points, bands at 1 k-point, spin-polarised): 61 s on 4 vCPUs (AMD EPYC).", "r²SCAN single point with band energies, 3 runs (spin-polarised): from 32 s (28 atoms, 64 k-points, bands at 1 k-point) to 38 min (84 atoms, 20 k-points, bands at 16 k-points, cell with vacuum) on 16 vCPUs, summing to 66 min.", "r²SCAN single point with band energies (168 atoms, 9 k-points, bands at 12 k-points, spin-polarised, cell with vacuum): 76 min on 32 vCPUs (AMD EPYC).", "HSE06 single point, out of memory (84 atoms, 8 k-points, spin-polarised, cell with vacuum): 43 s on 32 vCPUs (AMD EPYC).", "r²SCAN relaxation in a fixed cell, with its SCF unconverged, 2 runs (84 atoms, 12 k-points, spin-polarised, cell with vacuum, 9 steps): 2.6 to 3.8 h each on 16 vCPUs (AMD EPYC).", "r²SCAN relaxation in a fixed cell, out of memory (84 atoms, 12 k-points, spin-polarised, cell with vacuum): 5 s on 32 vCPUs (AMD EPYC).", "HSE06 single point, unfinished, 2 runs (56 atoms, 6 k-points, spin-polarised, cell with vacuum): 18 h each on 16 vCPUs (AMD EPYC).", "Together these used 1688 vCPU-hours.", "These runs were for 5 cuts of its faces together."]}}